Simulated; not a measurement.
{"film": "Co", "face": "Co(0001)", "precursor": "CoH(PF3)4", "co_reactants": ["N2O"], "about": "A calculated cycle of thermal atomic layer deposition (ALD), in growth on one face of the film itself, so it says nothing of nucleation on another material. Its values are calculated, and use a measurement only where they say so. The precursor and the process may never have been tried, and volatility wasn't calculated. * marks an adsorbed species, (g) a gas and (s) a solid. Formulas show which atoms are joined, and no multiple bonds.", "caveat": "In rev-vdW-DF2's tests of this slab with Cl, CO and an adatom, a finer k-mesh than the energies' moved an energy of adsorption by up to 0.02 eV (1.2%), a wider cell (where the site was the same) by 0.01 eV (0.7%), and more held layers by 0.02 eV (0.9%), where the percentages are of those energies' mean size. r²SCAN+rVV10 makes the clean slab a stronger magnet than rev-vdW-DF2 does (1.80 μB an atom against 1.67), and can stand apart on it: counted from CH₄ and H₂, it puts a C atom 0.67 eV higher, against at most 0.13 on the pure metals without spin.", "series": ["Thermal ALD on Co(0001) with N2O, in which the metal's precursor changes", "Thermal ALD on Co(0001) from CoH(PF3)4, in which the co-reactant changes", "Thermal ALD from CoH(PF3)4 and N2O, in which the film or its face changes"], "conditions": "CoH(PF3)4 at 10 Pa for 2 s, then N2O at 100 Pa for 10 s, each followed by 5 s in vacuum.", "method": {"slab": "The slab was cut from the crystal at rev-vdW-DF2's lattice (a = 2.478, c = 4.003 Å), and is 6.0 Å thick, with its lowest 50% of atoms held. It's a magnet in rev-vdW-DF2, with up to 1.7 μB on an atom, and the learned potentials that proposed its structures take no spin.", "dft": "Plane-wave PAW DFT in our DFT code. Each adsorbed fragment and each step was calculated alone on a slab about 11 to 14 Å wide. Learned potentials proposed poses and paths, and rev-vdW-DF2 gave the structures and the adsorbates' harmonic vibrations. r²SCAN+rVV10, optB88-vdW and RPBE are single points on those. optB88-vdW is close kin to rev-vdW-DF2, so their agreement shows little. RPBE has no dispersion, and can leave a molecule unbound on those structures, which acts as a false barrier to its landing, so its kinetics means little for bulky precursors.", "network": "The steps were listed by rule: the loss of each ligand, the scissions of small fragments, chosen transfers of H and of ligands, and the ways to volatile products. A step outside that list may be faster. A metal complex or silane that any of our cycles doses is taken only in the pose in which it lands, even where a step makes it on the face. Some have a form that is lower by 0.2 to about 2 eV, so such a step can be far too slow.", "rates": "Harmonic transition-state theory, on the adsorbates' own modes less a saddle's lowest, with those under 50 cm⁻¹ raised to that, and ideal gases with their full entropy. There's no tunnelling, and equivalent paths count once. Diffusion and a molecule's landing in its adsorbed state are assumed to have no barrier. An atom joins or leaves a solid, with no barrier, as a bare adatom. On a flat face a lone one usually lies well above the solid, so the last ligand may leave more easily at a real step or island. A metal atom can also do so with one of the face's O, as at a kink, and in a further run with one halogen. Either can give etching, which may or may not be real. Where DFT's layers of a compound film's own elements, or of Al or Zn, gather into islands, atoms also pass straight between those and the solids, which can speed etching as well as growth, though a step's values are a lone adatom's. Other atoms first have to leave theirs.", "simulation": "Our own mean-field rate equations, with 15 sites a nm² and nothing fitted to measurements, ran from the clean face for up to 100 cycles. Residues can go on building up for thousands, so even a growth that isn't marked as still changing may later fall, or stop. By-products never return, one with a metal, Si or B but no C or H leaves no faster than its vapour pressure in that functional allows (where it isn't also a reactant, and the calculated solids and 100 Pa of O2 can make it up; RPBE's is often many powers of ten above the others', and can give false etching), and the face keeps its structure. In a cycle, residues stay on top and block the face, and a solid that their chemical potentials favour is only noted. The precursor was also run by itself, on the steps that all its cycles on this face share, and once more with its metal's carbides, nitrides, oxides and phosphides free to grow and one atomic layer of the film within reach. Any carbon of its own can also become graphite, with no barrier, in a third such run, and in no other. In those three its own O, and its N except on a nitride, are crowded as its other fragments are. No other solid has a surface of its own, so the model can miss the growth of an oxide that ends a real window. The cycles ended sooner only where they repeated exactly, or were very slow to integrate. Any others are marked as still changing if their deposit varied by over 5% plus 0.005 atoms a nm² in the last 30, unless they swing. A swing's mean can depend on the time steps. Bare foreign adatoms that are under 1e-20 a site name no solid, unless the face also holds islands of them, or bare carbon chains.", "crowding": "A fragment's binding weakens as in DFT's layers of it, or of one with the same two or more atoms other than H, and steeply beyond the densest, which a small cell can make too sharp for a large ligand. Any other, and NH3, is raised by the layer's spreading pressure times its van der Waals footprint, and if it's volatile by at most its binding. Any attraction in DFT's layers is left out, unless single atoms gather into islands. A gas with a calculated vapour pressure counts as volatile above 1e-4 Pa, a sharp switch that can itself start or stop the growth. Only this cycle's own layers lend their curves, so another cycle on this face may crowd the same fragment differently. A molecule that may lie on top of the layer takes almost no room, so one that evaporates slowly can pile up past a layer. A metal complex's saddle is raised as its reactants are, and any other by the mean of its two sides. There are no hydrogen bonds between unlike species, so NH3 and H2O are hindered too much. In 5678 of our rev-vdW-DF2 calculations of a fragment or a saddle in a layer of another, made after this rule was chosen, the mean rise was 0.52 eV, and 0.80 eV by this rule, whose mean error was 0.50 eV (77% of the rises' mean size). 40% of those layers were of O, CO, Cl or F, and 75% on pure metals. A full layer can jam, since a step's products need their whole size in it, which can give a false lack of growth. Growth can be very sensitive to those sizes: making one residue 7% smaller cut one cycle's a hundredfold, and giving fragments that differ only in H their own sizes, in place of one, moved some onsets by over 200 K, in several functionals alike. The model also assumes that H crowds only H, that bare metal atoms crowd only each other, that a co-reactant's own O, N, halogen, Si, B, Al or Zn species crowd only each other (but for O beside a halide or oxide precursor), and that all the rest crowd each other. In DFT's layers those groups do crowd each other. The assumption stands in for a real layer's defects and for reactions on top of it, so the groups' amounts can add up to more than a real face holds. One further run has a single group."}, "checks_against_measurements": ["This model missed our pass mark against published processes (70% of each outcome right, and temperatures within 50 K, better than guessing their median and 75% in order). So did an earlier version, whose cases guided its changes. It ran at its own doses, on flat faces, and is fitted to no case, but wasn't built blind to any. Growth counted, self-limited or not, at any temperature that the paper tried, unless one foreign solid stayed favoured. The figures are rev-vdW-DF2's. Its new cases are too few for a pass. Of 6 processes that grew the metal, it grew it in 3, but all of those are just old cases with one more dose. In 6 that grew an oxide or a nitride, it grew no metal, but nothing else either. For 7 precursors, its temperatures of decomposition were a mean 219 K from the published ones (42% of the absolute temperature; +162 K with its sign), or 120 K (23%; +40 K) if their carbon can become graphite, against 85 K for guessing their median. Many of the published ones are only upper bounds, and one is disputed. On the old cases, which are no test of the changes, it grew the metal in 19 of the 24 that did (RPBE in 4, and rev-vdW-DF2 in 2 if every adsorbate crowds every other), and wrongly in 3 of the 11 that didn't. It was off by 78 K (16%; +58 K) in 18 lowest reported temperatures of growth, against 47 K for guessing, and by 267 K (50%; +255 K) in 8 of decomposition, or 126 K (24%; +37 K) with graphite, against 86 K. Temperatures outside 50 to 650 °C count as those ends, and without graphite 9 of the 15 precursors didn't decompose below 650 °C. Most of the processes that grew the metal burn the ligands of Ru, Rh or Ir, and none confirms the model's growth from a chloride, or of a silicide or an aluminide.", "The model also missed our pass mark on published processes for Co, Cu, Ni, Pt, W and four nitrides, with no silicide or aluminide among them. They were listed beforehand, but the model was then changed after runs on closely related cycles, and a few weren't calculated. In rev-vdW-DF2 it grew the metal in 13 of 15 that did (7 if every adsorbate crowds every other, and 4 in RPBE), though two of those were only a Cu precursor's own decomposition. The count stayed at 13 until more of nitrogen's steps were added, which made it 14, but that came after these results had been seen, so the gain is no test. It grew the metal in just 2 of 12 more that had been set aside as poorer tests. It grew a conducting nitride in 2 of 10 that did, and only from 450 °C. Of 28 that gave an oxide, another nitride or nothing, it wrongly grew the conductor in 11 (4 with that crowding), and nothing in 14. With O₂ or O₃ as the only co-reactant, all 12 processes of Co, Cu, Ni and W really gave oxides, but it gave the metal in 7. It was off by a mean 122 K (23% of the absolute temperature; +89 K with its sign) in 11 lowest reported temperatures of growth, most of all on the nitrides, against 79 K for guessing their median. In 11 temperatures of decomposition, many only bounds and none on Cu or Ni, it was off by 264 K (51%; +264 K), or 135 K (26%; +84 K) with graphite, against 66 K. Those figures count as 650 °C the 2 that didn't grow below that, and the 7 that didn't decompose (1 with graphite).", "Against the tabulated enthalpies of 26 whole reactions of 12 precursors (halides, carbonyls and RuO₄), for each molecule of precursor, the mean absolute error was 1.57 eV (47% of the mean size) in rev-vdW-DF2, 1.59 (47%) in r²SCAN+rVV10, 1.94 (57%) in optB88-vdW and 1.76 (52%) in RPBE. Every one was too far uphill in every method, so the methods' spread doesn't show this error. VASP repeated three of them in all but RPBE, and was a further 0.05 to 0.36 eV uphill (2% to 13% of the error). In rev-vdW-DF2, 93 differences between them of over 0.3 eV (5.1 on average) were 15% off, and 95% had the right sign. So rev-vdW-DF2 missed our pass mark (0.5 eV and 15%). For 3 that burn two precursors' ligands, the mean absolute error was 5.53 eV (8.9% of the mean size) in rev-vdW-DF2, 4.46 (7.1%) in r²SCAN+rVV10, 5.67 (9.1%) in optB88-vdW and 4.88 (7.8%) in RPBE. So rev-vdW-DF2 missed our pass mark (the same).", "Against 15 barriers of small molecules on Ru, Rh, Ir and NiAl, derived from measurements (three are those of functionals that match molecular beams, one of them RPBE), the mean absolute error was 0.41 eV (46% of the mean size) in rev-vdW-DF2, 0.50 (55%) in r²SCAN+rVV10, 0.35 (39%) in optB88-vdW and 0.16 (18%) in RPBE. On average rev-vdW-DF2 put the 7 from the gas 0.56 eV (77%) too low, the 5 splittings on the surface 0.29 eV (31%) too low and the 3 recombinations 0.28 eV (22%) too high. In rev-vdW-DF2, 29 differences between them of over 0.2 eV (0.87 on average) were 58% off, and 86% had the right sign. So rev-vdW-DF2 missed our pass mark (0.2 eV and 25%, with differences under 50% off and 85% right in sign). RPBE met it. Trends between faces are barely tested. No measured case had a halogen, a precursor or a large ligand, or was on Mo or a silicide.", "Against 9 binding energies of H, O and small molecules on Ru, Rh and Ir, derived from measurements, the mean absolute error was 0.33 eV (29% of the mean size) in rev-vdW-DF2, 0.49 (43%) in r²SCAN+rVV10, 0.33 (29%) in optB88-vdW and 0.29 (25%) in RPBE. In rev-vdW-DF2, all of them were too strong. RPBE's error is mostly that of NH₃ and two alkanes, which it binds too weakly or not at all. In rev-vdW-DF2, 7 differences between them of over 0.2 eV (0.61 on average) were 25% off, and 100% had the right sign. So rev-vdW-DF2 missed our pass mark (0.2 eV and 25%, with differences under 50% off and 85% right in sign). Trends between faces are barely tested. No measured case had a halogen, a precursor or a large ligand, or was on Mo or a compound."], "this_network": {"fragments": 38, "steps": {"with a saddle": 42, "with no saddle on their lowest proposed path": 3, "with an estimated top": 2, "dropped, since a fragment of theirs falls apart by itself": 2}, "layers": 11}, "how_steps_are_given": "Each functional's list is the reaction energy and the barrier (electronic, in eV), and log10 of the rate constant per second at 200, 300 and 400 °C. All are for the bare face, and count from reactants that lie apart, so crowding changes them. A rate is the constant times each reactant's coverage, and a landing's is for one site at its dose's pressure. The bonds and the prefactor are rev-vdW-DF2's, and the prefactor goes with the electronic barrier at 300 °C. The lists of fastest steps rank only scissions, chosen transfers and desorption, and not additions or most other reverse steps, which may be faster.", "cycle": {"simulation": "rev-vdW-DF2's at 125 °C", "outcome": "unlimited growth", "its last cycle's balance for each Co atom, to two figures, without traces but with side reactions, which an endless supply of gas can make huge": "CoH(PF3)4(g) + 4 N2O(g) → Co(s) + 4 POF3(g) + 0.47 H2(g) + 4 N2(g) + 0.059 HF(g)", "route": "One closed route along that cycle's net flows, for one unit of Co. Others run beside it, so its net reaction needn't be the balance.", "net": {"reaction": "CoH(PF3)4(g) + 4 N2O(g) → Co(s) + 4 POF3(g) + 1/2 H2(g) + 4 N2(g)", "electronic energy, and free energy at 200, 300 and 400 °C with each gas at 1 bar, in eV": {"rev-vdW-DF2": [-10.09, -12.68, -13.16, -13.64], "r²SCAN+rVV10": [-11.32, -13.9, -14.38, -14.86], "optB88-vdW": [-10.46, -13.05, -13.53, -14.01], "RPBE": [-10.44, -13.02, -13.5, -13.98]}, "agreement": "The functionals agree on the sign at 300 °C, where they differ by up to 1.22 eV, or 9% of its mean size.", "by_other_methods": {"about": "Enthalpy at 298 K, partly from measurement. The gases and the solid's free atoms are in each method, in Gaussians, with rev-vdW-DF2's vibrations. The atoms condense by their elements' measured enthalpies of sublimation (CRC Handbook, 2000), and a compound forms from its elements in rev-vdW-DF2. It has no spin–orbit coupling, whose lowering of a heavy atom would put deposition further downhill. No rate or simulation uses it. Against the tabulated enthalpies of 12 reductions of gaseous halides and oxides by H₂, the mean absolute error was 0.46 eV (20% of the mean size) in ωB97M-V, 0.55 (23%) in ωB97M(2) and 0.35 (15%) in CCSD(T). So ωB97M-V missed our pass mark (0.5 eV and 15%). On the 26 reactions by which the slabs' methods were checked, the mean absolute error was 0.72 eV (21% of the mean size) in ωB97M-V, 0.85 (25%) in ωB97M(2) and 0.32 (9.4%) in CCSD(T). On the 3 that burn ligands, the mean absolute error was 1.68 eV (2.7% of the mean size) in ωB97M-V, 1.68 (2.7%) in ωB97M(2) and 0.32 (2.1%) in CCSD(T) (on the 1 that gave a value). No scored case had Rh or Ir. The double hybrid ωB97M(2) can break down on Ni and Co complexes: it gives 4.0 eV for Ni(CO)4 → Ni + 4 CO, over twice CCSD(T)'s 1.9. No scored case had Co.", "enthalpy_at_25_°C_eV": {"ωB97M-V": -14.47, "ωB97M(2)": -11.31}}}, "doses": [{"dose": "CoH(PF3)4", "sum": "CoH(PF3)4(g) + 4 O* → Co(s) + 4 POF3(g) + 1/2 H2(g)", "steps": [{"step": "CoH(PF3)4(g) → CoH(PF3)4*", "rev-vdW-DF2": [-0.56, 0.0, 3.6, 3.5, 3.0], "r²SCAN+rVV10": [-0.76, 0.0, 3.6, 3.6, 3.5], "optB88-vdW": [-0.78, 0.0, 3.6, 3.6, 3.5], "RPBE": [0.36, 0.36, -5.4, -4.5, -3.8]}, {"step": "CoH(PF3)4* → Co(PF3)4* + H*, with no saddle by assumption", "note": "Many starts of CoH(PF3)4* fell apart as they relaxed on the learned potential PET-MAD, so the simulation lets it split and rejoin with no saddle, beside any path that has one. DFT didn't test that.", "reaction_energy_eV": {"rev-vdW-DF2": -0.72, "r²SCAN+rVV10": -1.08, "optB88-vdW": -0.59, "RPBE": 0.84}}, {"step": "Co(PF3)4* → Co(PF3)3* + PF3*", "rev-vdW-DF2": [-1.74, 0.55, 7.6, 8.5, 9.2], "r²SCAN+rVV10": [-1.83, 0.74, 5.5, 6.9, 7.8], "optB88-vdW": [-1.69, 0.6, 7.0, 8.1, 8.9], "RPBE": [-1.85, 0.78, 5.1, 6.5, 7.5], "bonds_at_the_saddle": "Co–P 2.83 Å", "log10_prefactor": 13.3}, {"step": "Co(PF3)3* → Co(PF3)2* + PF3*", "rev-vdW-DF2": [-0.19, 0.36, 8.6, 9.3, 9.7], "r²SCAN+rVV10": [-0.03, 0.42, 7.9, 8.7, 9.3], "optB88-vdW": [-0.18, 0.38, 8.4, 9.1, 9.6], "RPBE": [-0.28, 0.47, 7.5, 8.3, 8.9], "bonds_at_the_saddle": "Co–F 2.64 Å", "log10_prefactor": 12.5}, {"step": "Co(PF3)2* → Co(PF3)* + PF3*", "note": "In DFT further bonds parted beyond its top.", "rev-vdW-DF2": [-0.12, 0.19, 10.9, 11.2, 11.4], "r²SCAN+rVV10": [-0.13, 0.14, 11.4, 11.6, 11.8], "optB88-vdW": [-0.1, 0.22, 10.6, 10.9, 11.2], "RPBE": [-0.32, 0.16, 11.1, 11.4, 11.6], "bonds_at_the_saddle": "Co–P 2.86 Å", "log10_prefactor": 12.8}, {"step": "Co(PF3)* → Co* + PF3*", "note": "Its lowest proposed path had no saddle. Any further barrier is the height of a pose on that path over the lowest one.", "rev-vdW-DF2": [-0.09, 0.0, 12.6, 12.5, 12.5], "r²SCAN+rVV10": [-0.09, 0.0, 12.4, 12.4, 12.3], "optB88-vdW": [-0.09, 0.0, 12.7, 12.6, 12.5], "RPBE": [-0.2, 0.0, 13.0, 12.9, 12.8], "log10_prefactor": 12.5}, {"step": "PF3* + O* → POF3*", "times": "4", "note": "Its lowest proposed path had no saddle. Any further barrier is the height of a pose on that path over the lowest one.", "rev-vdW-DF2": [1.16, 1.16, 1.2, 3.5, 5.2], "r²SCAN+rVV10": [0.98, 0.98, 3.1, 5.0, 6.5], "optB88-vdW": [1.11, 1.11, 1.7, 4.0, 5.5], "RPBE": [0.74, 0.96, 2.6, 4.4, 5.6], "log10_prefactor": 13.7}, {"step": "POF3* → POF3(g)", "times": "4", "rev-vdW-DF2": [0.33, 0.33, 12.6, 13.0, 13.1], "r²SCAN+rVV10": [0.49, 0.49, 10.9, 11.6, 12.1], "optB88-vdW": [0.4, 0.4, 11.8, 12.4, 12.7], "RPBE": [-0.21, 0.0, 13.0, 13.1, 13.1], "log10_prefactor": 15.9}, {"step": "2 H* → H2*, with no saddle by assumption", "times": "1/2", "note": "Many starts of H2* fell apart as they relaxed on the learned potential PET-MAD, so the simulation lets it split and rejoin with no saddle, beside any path that has one. DFT didn't test that.", "reaction_energy_eV": {"rev-vdW-DF2": 0.81, "r²SCAN+rVV10": 0.94, "optB88-vdW": 0.78, "RPBE": 0.78}}, {"step": "H2* → H2(g)", "times": "1/2", "rev-vdW-DF2": [0.29, 0.29, 11.6, 12.0, 12.3], "r²SCAN+rVV10": [0.34, 0.34, 11.0, 11.6, 11.9], "optB88-vdW": [0.22, 0.22, 12.4, 12.7, 12.9], "RPBE": [0.02, 0.02, 13.0, 13.1, 13.1], "log10_prefactor": 14.6}, {"step": "Co* → Co(s)", "reaction_energy_eV": {"rev-vdW-DF2": -1.03, "r²SCAN+rVV10": -0.95, "optB88-vdW": -0.98, "RPBE": -0.94}}]}, {"dose": "N2O", "sum": "4 N2O(g) → 4 N2(g) + 4 O*", "steps": [{"step": "N2O(g) → N2O*", "times": "4", "rev-vdW-DF2": [-0.82, 0.0, 5.1, 5.0, 5.0], "r²SCAN+rVV10": [-0.93, 0.0, 5.1, 5.0, 5.0], "optB88-vdW": [-0.82, 0.0, 5.1, 5.0, 5.0], "RPBE": [0.28, 0.28, -1.3, -0.7, -0.3]}, {"step": "N2O* → N2* + O*", "times": "4", "rev-vdW-DF2": [-2.8, 0.04, 12.1, 12.2, 12.2], "r²SCAN+rVV10": [-2.91, 0.0, 12.9, 12.8, 12.8], "optB88-vdW": [-2.91, 0.04, 12.1, 12.2, 12.2], "RPBE": [-3.05, 0.06, 11.8, 12.0, 12.0], "bonds_at_the_saddle": "N–O 1.44 Å", "log10_prefactor": 12.5}, {"step": "N2* → N2(g)", "times": "4", "rev-vdW-DF2": [0.58, 0.58, 9.7, 10.6, 11.2], "r²SCAN+rVV10": [0.59, 0.59, 9.5, 10.5, 11.1], "optB88-vdW": [0.57, 0.57, 9.7, 10.6, 11.2], "RPBE": [0.12, 0.12, 13.0, 13.1, 13.1], "log10_prefactor": 15.7}]}]}, "competing_reactions": {"fastest_steps_of_each_reactant_and_ligand": {"CoH(PF3)4*": [{"step": "CoH(PF3)4* → Co(PF3)4* + H*, with no saddle by assumption", "values": "as above"}, {"step": "CoH(PF3)4* → CoH(PF3)4(g)", "rev-vdW-DF2": [0.56, 0.56, 12.2, 13.1, 13.1], "r²SCAN+rVV10": [0.76, 0.76, 10.1, 11.3, 12.1], "optB88-vdW": [0.78, 0.78, 9.9, 11.1, 12.0], "RPBE": [-0.36, 0.0, 13.0, 13.1, 13.1], "log10_prefactor": 18.0}, {"step": "CoH(PF3)4* → Co(PF3)4* + H*", "rev-vdW-DF2": [-0.72, 0.32, 10.6, 11.0, 11.3], "r²SCAN+rVV10": [-1.08, 0.26, 11.2, 11.5, 11.8], "optB88-vdW": [-0.59, 0.31, 10.7, 11.1, 11.4], "RPBE": [0.84, 0.99, 3.1, 4.6, 5.7], "bonds_at_the_saddle": "Co–H 1.84 Å", "log10_prefactor": 13.8}], "N2O*": [{"step": "N2O* → N2* + O*", "values": "as above"}, {"step": "N2O* → NO* + N*", "rev-vdW-DF2": [-1.77, 0.32, 9.4, 10.0, 10.4], "r²SCAN+rVV10": [-1.06, 0.68, 5.6, 6.8, 7.7], "optB88-vdW": [-1.74, 0.32, 9.4, 10.0, 10.4], "RPBE": [-1.63, 0.38, 8.7, 9.4, 9.9], "bonds_at_the_saddle": "N–N 1.75 Å", "log10_prefactor": 12.8}, {"step": "N2O* → N2O(g)", "rev-vdW-DF2": [0.82, 0.82, 7.7, 9.2, 10.2], "r²SCAN+rVV10": [0.93, 0.93, 6.4, 8.2, 9.3], "optB88-vdW": [0.82, 0.82, 7.7, 9.2, 10.2], "RPBE": [-0.28, 0.0, 13.0, 13.1, 13.1], "log10_prefactor": 16.4}], "PF3*": [{"step": "PF3* → PF2* + F*", "rev-vdW-DF2": [0.04, 1.02, 2.2, 4.1, 5.4], "r²SCAN+rVV10": [-0.1, 1.09, 1.4, 3.4, 4.8], "optB88-vdW": [0.06, 1.04, 2.0, 3.9, 5.2], "RPBE": [0.24, 1.2, 0.3, 2.5, 4.0], "bonds_at_the_saddle": "P–F 2.15 Å", "log10_prefactor": 13.0}, {"step": "PF3* → PF3(g)", "rev-vdW-DF2": [1.5, 1.5, 1.5, 4.0, 5.8], "r²SCAN+rVV10": [1.77, 1.77, -1.5, 1.6, 3.8], "optB88-vdW": [1.48, 1.48, 1.6, 4.1, 5.9], "RPBE": [0.85, 0.85, 8.3, 9.7, 10.6], "log10_prefactor": 17.2}]}, "the_precursor_alone": {"about": "One dose and purge of the precursor on the clean face at 400 °C, in rev-vdW-DF2's simulation.", "gases_given_off_less_taken_up_per_nm2": {"PF3(g)": 380, "CoH(PF3)4(g)": -96, "H2(g)": 43, "HF(g)": 9.2}, "left_on_each_nm2": {"P*": 3.2, "F*": 0.34}, "one_of_its_routes": "CoH(PF3)4(g) → Co(s) + 4 PF3(g) + 1/2 H2(g)", "steps": [{"step": "CoH(PF3)4(g) → CoH(PF3)4*", "values": "as above"}, {"step": "CoH(PF3)4* → Co(PF3)4* + H*, with no saddle by assumption", "values": "as above"}, {"step": "Co(PF3)4* → Co(PF3)3* + PF3*", "values": "as above"}, {"step": "Co(PF3)3* → Co(PF3)2* + PF3*", "values": "as above"}, {"step": "Co(PF3)2* → Co(PF3)* + PF3*", "values": "as above"}, {"step": "Co(PF3)* → Co* + PF3*", "values": "as above"}, {"step": "PF3* → PF3(g)", "times": "4", "values": "as above"}, {"step": "2 H* → H2*, with no saddle by assumption", "times": "1/2", "values": "as above"}, {"step": "H2* → H2(g)", "times": "1/2", "values": "as above"}, {"step": "Co* → Co(s)", "values": "as above"}]}, "by_thermodynamics": {"about": "Each reactant's most favourable overall reaction by itself or with the film, whatever its rate, among the calculated solids and this network's gases, by rev-vdW-DF2's free energy at 300 °C.", "CoH(PF3)4": {"reaction": "CoH(PF3)4(g) → 1/3 Co2P(s) + 1/3 Co(s) + 11/3 PF3(g) + HF(g)", "electronic energy, and free energy at 200, 300 and 400 °C with each gas at 1 bar, in eV": {"rev-vdW-DF2": [1.97, -1.01, -1.58, -2.14], "r²SCAN+rVV10": [2.84, -0.13, -0.7, -1.27], "optB88-vdW": [2.02, -0.96, -1.53, -2.09], "RPBE": [1.36, -1.61, -2.18, -2.75]}, "agreement": "The functionals agree on the sign at 300 °C, where they differ by up to 1.48 eV, or 99% of its mean size."}, "N2O": {"reaction": "3/4 Co(s) + N2O(g) → 1/4 Co3O4(s) + N2(g)", "electronic energy, and free energy at 200, 300 and 400 °C with each gas at 1 bar, in eV": {"rev-vdW-DF2": [-2.32, -2.25, -2.23, -2.21], "r²SCAN+rVV10": [-2.92, -2.85, -2.83, -2.81], "optB88-vdW": [-2.59, -2.52, -2.5, -2.48], "RPBE": [-1.91, -1.84, -1.82, -1.8]}, "agreement": "The functionals agree on the sign at 300 °C, where they differ by up to 1.01 eV, or 43% of its mean size."}}, "decomposition_in_the_gas": {"method": "Single points in Gaussian bases in our DFT code, on PBE0-D3(BJ) structures, for the single steps that a search with the learned potential OrbMol-v2 found likeliest. Saddles have transition-state theory's rates, and bonds that break without one a ceiling, from rejoining at every collision. The rates are for 10 Pa of the vapour in 100 Pa of N2, and are forward ones alone, so less is lost where the products rejoin. Surfaces, chains and routes of several steps aren't counted, and can be far faster. Against 5 measured rates of silanes' and aluminium alkyls' eliminations at high pressure, the rates were off by a mean factor of 18.1 in ωB97M-V, 19.8 in PBE0-D3(BJ) and 86.0 in r²SCAN-D4. As free-energy barriers, in ωB97M-V, 8 differences between them of over 0.2 eV (0.68 on average) were 29% off, and 100% had the right sign. So ωB97M-V missed our pass mark (tenfold, with differences under 50% off and 85% right in sign). No transition metal's rate was checked, nor the slowing at low pressure. These rates aren't in the simulation.", "CoH(PF3)4": {"fastest_at_400_°C": "CoH(PF3)4 → CoH(PF3)3 + PF3", "log10 of a ceiling on the calculated channels' forward rate per second at 200, 300 and 400 °C": {"ωB97M-V": [-0.3, 3.3, 5.7], "PBE0-D3(BJ)": [-1.5, 2.3, 5.0], "r²SCAN-D4": [-3.6, 0.6, 3.5], "ωB97M(2)": [-6.0, -1.4, 1.8], "CCSD(T)": [-2.4, 1.6, 4.3]}}, "N2O": {"fastest_at_400_°C": "N2O → N2 + O", "doubts": ["Some of these results are doubtful; see the notes after them."], "log10 of a ceiling on the calculated channels' forward rate per second at 200, 300 and 400 °C": {"ωB97M-V": [-8.2, -5.2, -3.2], "PBE0-D3(BJ)": [-12.3, -8.5, -5.9], "r²SCAN-D4": [-14.2, -10.2, -7.3], "ωB97M(2)": [-8.5, -5.5, -3.4], "CCSD(T)": [-7.4, -4.6, -2.6]}, "notes_on_the_results": {"doubts": ["The fastest channel, N2O → N2 + O, needs a change of spin, so its real rate may be lower by many powers of ten."]}}}}, "simulated_growth": {"about": "Simulated every 25 °C. Growth is the metal's atoms a nm² in the last cycle, and counts from 0.15. It's unlimited, as in chemical vapour deposition, if it's over 30 or if a dose of the precursor by itself still deposits over a quarter as much after 200 to 1,900 s of it, on the shared steps, which lack any traps or routes that this cycle's add. That deposit may then still be changing, by tenfold or more. What one reactant deposits otherwise is named at about that share, and etching is a net loss of the metal. Such rates assume an endless supply of gas. Self-limited growth needn't be saturated, since the cycle may clear the residues that stop a reactant by itself. A window is where growth is self-limited, the metal's share of the deposit is within 9 at.% of the film's, the precursor doesn't go on depositing with its residues, and no foreign solid is named. One is named only if it's favoured at the end of every dose (in unlimited growth, of the precursor's), among the elements and the incomplete set of compounds, nearly all binary, that were calculated. The face also has to hold over one atom a nm² of each of its foreign elements, even if only in whole ligands, so a solid may be favoured within a window too. Of several, the one that gains most for each of its atoms is named, though another may be more stable. All four functionals put every checked deposition from a halide, a carbonyl or RuO4 too far uphill, by about half of its enthalpy's mean size, so a lack of growth, or etching, may be false even where they agree.", "doubt": "With no Hubbard U, rev-vdW-DF2 forms CoO from its elements with a static energy of -1.58 eV, 32% less in size than r²SCAN+rVV10's -2.33, so it may miss an oxide.", "rev-vdW-DF2": {"outcomes": {"50 to 100 °C": "no growth of Co, with solid Co3O4 favoured", "125 to 150 °C": "unlimited growth", "175 to 200 °C": "unlimited growth, with solid Co2P favoured", "225 °C": "unlimited growth, with solid Co2P favoured; the precursor by itself deposits more if its residues can form Co2P", "250 to 650 °C": "no growth of Co, with solid Co3O4 favoured; the precursor by itself deposits more if its residues can form Co2P"}, "°C": [100, 150, 200, 250, 300, 350, 400], "Co in a cycle": [0.098, 0.94, 6.4, 0, 0, 0, 0], "Co from the precursor alone": [1.2, 4.2, 3.6, 1.1, 1.2, 1.3, 1.4], "the same if its residues can form solids": [0.036, 0.59, 2.0, 5.6, 18, 44, 94], "still_changing_in_the_last_cycle": "150 and 200 to 250 °C", "earlier_cycles_that_did_grow_where_the_last_doesn't,_if_ten_or_more": {"250 °C": 70, "275 °C": 34, "300 °C": 19, "325 °C": 12}, "at_100_°C_where_the_cycles_give_no_growth": {"left_on_each_nm2": {"O*": 9.8, "PF2O*": 3.3, "F*": 2.8}, "most_limiting_step": "POF3* → POF3(g), in the dose and purge of CoH(PF3)4. Its barrier on the bare face is 0.33 eV. Made ten times faster both ways, it raises the growth a few cycles later from 0.098 to 0.43, the most of 11 tried that pile up no residue. Over the last 20 of 200 more cycles the mean growth is 0.4 with that haste, and 0.089 without."}}, "r²SCAN+rVV10": {"outcomes": {"50 to 200 °C": "no growth of Co, with solid Co3O4 favoured", "225 °C": "self-limited growth, with solid Co3O4 favoured", "250 °C": "self-limited growth", "275 °C": "unlimited growth, with solid Co2P favoured", "300 to 350 °C": "unlimited growth, with solid Co3O4 favoured", "375 to 500 °C": "no growth of Co, with solid Co3O4 favoured", "525 to 650 °C": "no growth of Co, with solid Co3O4 favoured; the precursor by itself deposits more if its residues can form Co2P"}, "°C": [100, 150, 200, 250, 300, 350, 400], "Co in a cycle": [0, 0.018, 0.15, 0.4, 0.21, 0.16, 0.037], "Co from the precursor alone": [0.026, 0.028, 0.036, 0.059, 0.29, 1.1, 2.1], "the same if its residues can form solids": [0.021, 0.028, 0.047, 0.07, 0.11, 0.21, 0.94], "still_changing_in_the_last_cycle": "250 to 425 °C", "earlier_cycles_that_did_grow_where_the_last_doesn't,_if_ten_or_more": {"375 °C": 63, "400 °C": 40}, "at_200_°C_where_the_cycles_give_no_growth": {"left_on_each_nm2": {"O*": 7.3, "F*": 4.3, "PO*": 1.7, "PF2O*": 1.2}, "most_limiting_step": "POF3* → POF3(g), in the dose and purge of CoH(PF3)4. Its barrier on the bare face is 0.49 eV. Made ten times faster both ways, it raises the growth a few cycles later from 0.15 to 0.44, the most of 16 tried that pile up no residue. Over the last 20 of 200 more cycles the mean growth is 0.41 with that haste, and 0.14 without."}}, "optB88-vdW": {"outcomes": {"50 to 75 °C": "no growth of Co, with solid Co3O4 favoured", "100 to 125 °C": "unlimited growth, with solid Co3O4 favoured", "150 to 200 °C": "unlimited growth, with solid Co2P favoured", "225 to 275 °C": "unlimited growth, with solid Co2P favoured; the precursor by itself deposits more if its residues can form Co2P", "300 to 650 °C": "no growth of Co, with solid Co3O4 favoured; the precursor by itself deposits more if its residues can form Co2P"}, "°C": [100, 150, 200, 250, 300, 350, 400], "Co in a cycle": [0.18, 8.0, 71, 12, 0, 0, 0], "Co from the precursor alone": [2.9, 24, 68, 4.2, 3.0, 2.8, 1.5], "the same if its residues can form solids": [0.16, 3.8, 20, 72, 210, 530, 930], "still_changing_in_the_last_cycle": "225 to 300 °C", "earlier_cycles_that_did_grow_where_the_last_doesn't,_if_ten_or_more": {"300 °C": 74, "325 °C": 41, "350 °C": 28, "375 °C": 20, "400 °C": 15}, "at_75_°C_where_the_cycles_give_no_growth": {"left_on_each_nm2": {"O*": 9.8, "PF2O*": 3.1, "F*": 3.1}, "most_limiting_step": "POF3* → POF3(g), in the dose and purge of CoH(PF3)4. Its barrier on the bare face is 0.40 eV. Made ten times faster both ways, it raises the growth a few cycles later from 0.054 to 0.27, the most of 10 tried that pile up no residue. Over the last 20 of 200 more cycles the mean growth is 0.27 with that haste, and 0.054 without."}}, "RPBE": {"outcomes": {"50 to 650 °C": "no growth of Co"}, "°C": [100, 150, 200, 250, 300, 350, 400], "Co in a cycle": [0, 0, 0, 0, 0, 0, 0], "Co from the precursor alone": [0, 0, 0, 0, 0, 0, 0], "at_400_°C_where_the_cycles_give_no_growth": {"left_on_each_nm2": {"O*": 5.6}}}, "rev-vdW-DF2, if every adsorbate crowds every other": {"50 to 225 °C": "no growth of Co, with solid Co3O4 favoured", "250 to 650 °C": "no growth of Co, with solid Co3O4 favoured; the precursor by itself deposits more if its residues can form Co2P"}}, "one_simulated_cycle": {"about": "Cycle 100 of rev-vdW-DF2's simulation at 125 °C, on each nm². Only the largest amounts are given.", "doses": [{"dose": "CoH(PF3)4", "gases_given_off_less_taken_up": {"POF3(g)": 1.1, "CoH(PF3)4(g)": -0.3, "H2(g)": 0.13, "HF(g)": 0.011}, "left_after_its_purge": {"O*": 8.7, "PF2O*": 3.6, "F*": 2.3, "PO*": 0.13}}, {"dose": "N2O", "gases_given_off_less_taken_up": {"N2O(g)": -1.2, "N2(g)": 1.2, "POF3(g)": 0.11, "H2(g)": 0.0072, "HF(g)": 0.0064}, "left_after_its_purge": {"O*": 9.9, "PF2O*": 3.3, "F*": 2.5, "PO*": 0.3}}], "atoms_still_piling_up_in_each_cycle": {"P": 0.0072, "O": 0.007}}, "simulated_window_up_to_400_°C": {"rev-vdW-DF2": "none", "r²SCAN+rVV10": "250 °C", "optB88-vdW": "none", "RPBE": "none", "agreement": "The functionals disagree on whether there is one.", "rev-vdW-DF2, if every adsorbate crowds every other": "none", "solids_within_a_cycle": "At 125 °C rev-vdW-DF2 favours solid Co3O4 after N2O, by 0.12 eV an atom. The model keeps such atoms on top, for another dose to remove, so a real film may be less pure, or that solid.", "self-limited growth, without the window's other conditions": {"rev-vdW-DF2": "none", "r²SCAN+rVV10": "225 to 250 °C", "optB88-vdW": "none", "RPBE": "none"}}}